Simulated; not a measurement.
{"formula": "Ni2Cu3Zn4", "space_group": "C2/m", "property": "Bader charges", "method": {"name": "r²SCAN, with Bader's analysis of the density", "program": "our DFT code", "known_error": "In our tests on over 100 crystals, our DFT code's and VASP's mean charges of an element differed by 0.01 e in the median, and by about 0.3 e at most, in perchlorates, where our DFT code's match a calculation with all the electrons."}, "notes": ["A Bader charge is not an oxidation state: in a salt it's usually smaller, and in an alloy it also counts how the atoms share the space.", "Our own script averages the atoms' charges, and gives any maximum of the density on a bond between two like atoms of a non-metal or metalloid to those atoms.", "Electrons between the atoms, as in an electride, count as an atom's unless the density has a maximum there."], "values": {"mean_charges_e": {"Ni": -0.25, "Cu": -0.1, "Zn": 0.2}, "mean_basin_volumes_Å3": {"Ni": 12.4, "Cu": 12.0, "Zn": 11.7}}, "structure": {"cell": {"a": 7.747, "b": 3.734, "c": 7.633, "beta": 103.27}, "sites": [["Ni", "4i", 0.3342, 0, 0.7811], ["Cu", "2a", 0, 0, 0], ["Cu", "4i", 0.3323, 0, 0.4422], ["Zn", "4i", 0.0057, 0, 0.3333], ["Zn", "4i", 0.3339, 0, 0.1125]], "relaxed_in": "r²SCAN", "starting_structure": "a calculated one from the Alexandria database"}, "ground_state": {"method": "r²SCAN", "program": "our DFT code", "energy_above_hull_meV_per_atom": 22, "magnetic_order": "none"}, "run_times": {"this_property": ["Our DFT code, r²SCAN single point with Bader charges (9 atoms, 960 k-points): 23 s on 16 vCPUs (AMD EPYC)."]}}